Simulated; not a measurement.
{"formula": "CsHgAlF6", "space_group": "Imma", "property": "band gap", "method": {"name": "HSE06, without phonons or spin–orbit coupling, but for the values that name the coupling", "program": "dft"}, "notes": ["The change that spin–orbit coupling makes to the gap is from HSE06 made self-consistent with it."], "caution": "The crystal's structure or ground state is in some doubt; see the notes after the results.", "structure": {"cell": {"a": 7.695, "b": 7.279, "c": 10.292}, "sites": [["Cs", "4e", 0, 0.25, 0.6497], ["Hg", "4c", 0.25, 0.25, 0.25], ["Al", "4a", 0, 0, 0], ["F", "4e", 0, 0.25, 0.3553], ["F", "4e", 0, 0.25, 1.0121], ["F", "16j", 0.165, -0.0092, 0.1237]], "relaxed_in": "r²SCAN", "starting_structure": "a guess, made by putting other elements into a known structure and scaling its cell"}, "values": {"band_gap_eV": 4.58, "gap_type": "direct", "valence_top_at": "Γ", "conduction_bottom_at": "Γ", "least_direct_gap_eV": 4.58, "band_gap_with_spin_orbit_eV": 4.47, "least_direct_gap_with_spin_orbit_eV": 4.47}, "ground_state": {"method": "r²SCAN", "program": "dft", "energy_above_hull_meV_per_atom": 0, "band_gap_eV": 3.24, "band_gap_with_spin_orbit_eV": 3.11, "magnetic_order": "none"}, "notes_on_the_results": {"notes": ["The remaining notes are on the crystal's structure and ground state.", "The crystal's relaxation moved far from the starting structure."], "on_the_method": {"known_error": "In our tests on ten ionic halides to which it gave 4 to 6 eV, HSE06 was 1.1 to 2.6 eV narrower than the measured band gap."}}, "run_times": {"this_property": ["HSE06 single point with band energies (18 atoms, 3×3×3 k-mesh, bands at 5 k-points): 22 s on 16 vCPUs (Intel Xeon).", "HSE06 single point (18 atoms, 16 k-points): 10 s on 16 vCPUs (Intel Xeon).", "HSE06+SOC single point (18 atoms, 16 k-points): 62 s on 16 vCPUs (Intel Xeon).", "Together these used 25 vCPU-minutes."]}}